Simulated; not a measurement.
{"formula": "LiCrSnF6", "space_group": "P312", "property": "magnetic ground state among collinear orders", "method": {"name": "r²SCAN+U (U = 1 eV on Cr)", "program": "dft", "known_error": "On oxides and halides with a U in our tests, it told rightly whether a magnet has a net moment or is an antiferromagnet in 158 of 184, missed measured ordered moments by 0.3 μB on average, and gave an order to 10 of 11 that really have none. Its competing phases and elements may have used any of our builds. Put on one zero, their energies agreed within 0.13 meV per atom in nine of ten, but about one magnetic run in fifty ended in another state."}, "notes": ["The moments are spins alone, and a site's is that within a sphere whose radius is about 0.4 of its atom's shortest bond.", "The values with spin–orbit coupling rest on a further run, with no atom moved and the spins started along c. All the others leave it out.", "In our tests on five chlorides and bromides, the gap in r²SCAN with a U was up to 1.5 eV too narrow. We have tested no fluoride, whose gap may be several eV too narrow."], "caution": "Some of these results are doubtful; see the notes after them.", "values": {"magnetic_order": "ferromagnetic", "kind_of_order_is_decided_in_this_method": false, "net_moment_μB_per_formula_unit": 3.0, "magnetisation_T": 0.29, "site_moments_μB": {"Cr": 2.41}, "with_spin_orbit": {"sizes_of_spin_moments_μB": {"Cr": 2.41}, "net_spin_moment_μB_per_formula_unit": 3.0}, "without_it_on_the_same_k_points": {"sizes_of_spin_moments_μB": {"Cr": 2.41}, "net_spin_moment_μB_per_formula_unit": 3.0}, "list_of_orders": [{"order": "spins opposed in 3/4 of the Cr–Cr pairs at 5.16 Å", "energy_meV_per_magnetic_atom": -0.1}, {"order": "spins opposed in 5/8 of the Cr–Cr pairs at 5.16 Å", "energy_meV_per_magnetic_atom": -0.1}, {"order": "parallel spins", "energy_meV_per_magnetic_atom": 0}, {"order": "spins opposed in 1/4 of the Cr–Cr pairs at 5.16 Å", "energy_meV_per_magnetic_atom": 0.1}]}, "structure": {"cell": {"a": 5.161, "c": 5.166}, "sites": [["Li", "1a", 0, 0, 0], ["Cr", "1c", "1/3", "2/3", 0], ["Sn", "1f", "2/3", "1/3", 0.5], ["F", "6l", 0.0384, 0.3487, 0.7915]], "relaxed_in": "r²SCAN+U (U = 1 eV on Cr)", "starting_structure": "a calculated one from the Alexandria database"}, "ground_state": {"method": "r²SCAN+U", "program": "dft", "energy_above_hull_meV_per_atom": 24}, "notes_on_the_results": {"notes": ["By their coarse meshes of k-points, the list's energies can be several meV off.", "The lowest orders that were compared lie within 1 meV per magnetic atom of each other, so in this method the crystal would order only below about 10 K, if at all, unless other pairs of spins couple more strongly.", "The magnetic order is undecided, since the lowest states are too close to rank with confidence. One of them has opposed spins and no net moment, and the values are for another.", "No state is clearly lower than this one, of those found from six collinear starts. The list's distances and energies, per Cr, are from rougher runs with fewer k-points, on the structure relaxed from parallel spins. With the full k-points, and relaxed only where that promised a gain, the best other state lies 0.1 meV per Cr lower. That is so slight that parallel spins are shown by convention. The gap depends on the order: in r²SCAN+U and on the same k-points, another state, with opposed spins and no net moment, has a gap that is 0.34 eV wider. The list leaves out further states, from +0.1 up."]}}